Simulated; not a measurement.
{"formula": "InS", "space_group": "Pnnm", "property": "point defect", "of": {"defect": "P on S's site"}, "method": {"name": "r²SCAN supercell at one k-point, searched from several starting structures in PBEsol, corrected for its size, and set against HSE06's band edges", "program": "VASP 6.6.1, with our DFT code for the band edges and the permittivity, and pydefect 0.10.1 for the correction", "known_error": "Twenty-four acceptors' levels were 0.26 eV from measured ones on average, and mostly too deep; formation energies were 0.5 eV off for Schottky and Frenkel pairs, nearly all in halides, and a like calculation of neutral oxygen vacancies was 0.8 eV off."}, "notes": ["Charges from +3 to −1 were calculated, in a supercell of 48 atoms whose images lie 10.2 Å apart. There, at one mean-value k-point, away from Γ, VASP relaxed 16 defect structures with PBEsol, and then, with r²SCAN, the best at each charge that the defect held. A relaxation stops, often at its first step in the second functional, once it is predicted to gain under 4 meV more in the first or 8 meV in the second, and that gain is counted. One that runs out of steps may have up to 50 meV left. The size correction (after Kumagai and Oba) uses a static permittivity of 12.7 to 15.5 by axis.", "Only the nearest neighbours are listed, so longer bonds may be left out.", "The remaining notes are on the crystal's structure and ground state.", "The gap in r²SCAN is typically 20 to 30% too narrow, by our tests."], "caution": "Some of these results are doubtful; see the notes after them.", "structure": {"cell": {"a": 4.703, "b": 10.658, "c": 3.964}, "sites": [["In", "4g", 0.124, 0.1194, 0], ["S", "4g", 0.0417, 0.6552, 0]], "relaxed_in": "r²SCAN", "starting_structure": "a measured one from the Crystallography Open Database"}, "values": {"host_band_gap_eV": 2.2, "stable_charges": [1, -1], "further_charges_may_be_stable": true, "transition_levels": [{"charges": "+1/-1", "above_valence_band_eV": 0.77, "below_conduction_band_eV": 1.43}], "formation_energy_with_fermi_level_at_valence_band_top_eV": {"+2": 0.73, "+1": 0.71, "-1": 2.25}, "formation_energy_with_fermi_level_in_mid_gap_eV": 1.15, "growth_for_these_energies": {"favours_the_defect": "most", "chemical_potentials_from_elements_at_0_K_eV": {"P": -0.38, "S": -1.03}, "in_equilibrium_with": ["solid InP from the Materials Project"]}}, "ground_state": {"method": "r²SCAN", "program": "our DFT code", "energy_above_hull_meV_per_atom": 0, "magnetic_order": "none"}, "notes_on_the_results": {"notes": ["Aligned by the mean electrostatic potential, HSE06's valence-band top lies 0.28 eV below r²SCAN's, and its conduction-band bottom 0.13 eV above r²SCAN's, whose gap is 1.79 eV with the supercell's settings. Unless it is said below, a deep level stays put while those edges move, so its depth changes by that edge's shift.", "The level (+1/−1) is where those two charges cross, but the charge 0 may be stable between them, since the search for a trapped hole found only one that has at most a quarter of its orbital on any one atom, and whose depth this method can't give. The charge of +1 may not be stable at all, since the state at a charge of 0 may lie lower.", "At a charge of −1, it has 3 In at 2.49 to 2.53 Å, where S had 3 In at 2.53 to 2.56 Å, and lies 0.3 Å off the site. At a charge of +1, it has 1 S at 2.18 Å and 2 In at 2.57 Å, where S had 3 In at 2.53 to 2.56 Å, and lies 0.4 Å off the site, and one S atom has moved 0.9 Å towards the defect's site.", "At a charge of +3 it or the atoms near it can rearrange, but the best such structure that was found misses being stable by 0.07 eV where it comes nearest: it has 1 S at 2.03 Å and 2 In at 2.59 to 2.62 Å, where S had 3 In at 2.53 to 2.56 Å, and lies 0.9 Å off the site.", "These further numbers aren't settled. A state at a charge of 0 isn't counted, since a carrier might trap itself more deeply. If it is counted, then by r²SCAN's own states, at +3, +2, +1, 0 and −1, the metastable (0/−1) lies 0.70 eV above the valence-band top. At a charge of 0 the search for a trapped hole found one that is bound by 0.29 eV, but only 17% of it lies on its leading atom. The distortion that traps the hole costs 0.41 eV, so that its light would peak at 1.50 eV.", "These numbers aren't settled, and are only for information. With the Fermi level at the valence-band top, the formation energy came out at 0.78 eV at a charge of +3.", "Another form of this crystal is 5 meV per atom lower, so this one may be unstable to a distortion that this supercell can't hold.", "The remaining notes are on the crystal's structure and ground state.", "Its volume ends 7% larger than in the measured structure from which it began, which is beyond the usual error."]}, "run_times": {"this_property": ["Our DFT code, r²SCAN single point (8 atoms, 48 k-points): 4 s on 4 vCPUs (AMD EPYC).", "Our DFT code, HSE06 single point with band energies (8 atoms, 64 k-points, bands at 6 k-points): 62 s on 16 vCPUs (AMD EPYC).", "Our DFT code, r²SCAN single point with band energies (8 atoms, 96 k-points, bands at 4 k-points): 6 s on 4 vCPUs (AMD EPYC).", "Our DFT code, r²SCAN DFPT Γ-point phonons, permittivity and Born charges with their ground state (8 atoms, 80 k-points, further k-points of its own for the field's response): 22 s on 16 vCPUs (AMD EPYC).", "pydefect, finite-size charge corrections, 21 runs: 2 to 3 s each on 4 vCPUs (AMD EPYC), summing to 49 s.", "Its runs, timed or not, include those on the perfect crystal, and any on an element, but not those behind its hull of competing phases."]}}